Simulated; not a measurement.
{"formula": "Fe2F5·2H2O", "space_group": "C2/c", "property": "a calculation that gave no result", "of": {"calculation": "magnetocrystalline anisotropy", "settings": {"functional": "r2SCAN", "self-consistent": false}}, "method": {"name": "magnetocrystalline anisotropy, for the crystal as relaxed in r²SCAN+U (U = 2.5 eV on Fe)", "program": "dft"}, "notes": ["The remaining notes are on the crystal's structure and ground state.", "In our tests on five chlorides and bromides, the gap in r²SCAN with a U was up to 1.5 eV too narrow. We have tested no fluoride, whose gap may be several eV too narrow.", "r²SCAN+U can choose the wrong magnetic order, or give one to a crystal that really has none.", "With a U, an order of the d orbitals can distort a crystal far more than it really does."], "caution": "The crystal's structure or ground state is in some doubt; see the notes after the results.", "structure": {"cell": {"a": 13.242, "b": 6.562, "c": 7.48, "beta": 123.98}, "sites": [["Fe", "4a", 0, 0, 0], ["Fe", "4c", 0.25, 0.25, 0], ["O", "8f", 0.1875, 0.4478, 0.438], ["H", "8f", 0.1608, 0.3716, 0.3077], ["H", "8f", 0.1654, 0.3664, 0.5198], ["F", "4e", 0, 0.0842, 0.25], ["F", "8f", 0.124, 0.2021, 0.669], ["F", "8f", 0.1256, 0.1996, 0.0774]], "relaxed_in": "r²SCAN+U (U = 2.5 eV on Fe)", "starting_structure": "a measured one from the Crystallography Open Database"}, "ground_state": {"method": "r²SCAN+U", "program": "dft", "energy_above_hull_meV_per_atom": 1, "magnetic_order": "antiferromagnetic", "kind_of_order_is_decided_in_this_method": false}, "notes_on_the_results": {"notes": ["The anisotropy is not settled, since the spins' response to spin–orbit coupling comes out unstable. An unstable response may be the method's fault, or the calculated collinear order may be no minimum.", "The remaining notes are on the crystal's structure and ground state.", "The crystal's structure is within 0.1 Å of space group Imma.", "The crystal's relaxation began in space group Imma with 26 atoms in the primitive cell, and didn't keep that symmetry.", "The magnetic order is undecided, since the lowest states are too close to rank with confidence."]}, "run_times": {"this_calculation": ["r²SCAN single point with force-theorem magnetic anisotropy, stopped by an error, 3 runs (26 atoms, 4×4×4 k-mesh, spin-polarised): 86 s to 4.8 min each on 16 vCPUs (AMD EPYC), summing to 9.6 min."]}}